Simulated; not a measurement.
{"formula": "CoGa2TiO6", "space_group": "R3", "property": "altermagnetism and spin splitting", "method": {"name": "r²SCAN+U (U = 2.3 eV on Co and 1.4 eV on Ti)", "program": "dft", "known_error": "Its classing of a given order agreed with a second analysis for all 137 antiferromagnets in our tests, so it is as sure as the calculated order and structure."}, "notes": ["The remaining notes are on the crystal's structure and ground state.", "In our tests on oxides, the gap in r²SCAN with a U missed measured ones by 0.5 eV on average, and was about as often too wide as too narrow.", "r²SCAN+U can choose the wrong magnetic order, or give one to a crystal that really has none."], "values": {"is_altermagnet": false, "largest_spin_moment_within_a_sphere_μB": 2.57}, "structure": {"cell": {"a": 5.047, "c": 13.611}, "sites": [["Co", "3a", 0, 0, 0], ["Ga", "3a", 0, 0, 0.2161], ["Ga", "3a", 0, 0, 0.7122], ["Ti", "3a", 0, 0, 0.5042], ["O", "9b", -0.0004, 0.3151, 0.1124], ["O", "9b", 0.049, 0.6857, 0.2751]], "relaxed_in": "r²SCAN+U (U = 2.3 eV on Co and 1.4 eV on Ti)", "starting_structure": "a calculated one from the Alexandria database"}, "ground_state": {"method": "r²SCAN+U", "program": "dft", "energy_above_hull_meV_per_atom": 63, "magnetic_order": "antiferromagnetic"}, "notes_on_the_results": {"notes": ["In the calculated order, spins are parallel out to 5.05 Å, and opposed in all of the Co–Co pairs at 5.39 Å and in all at 7.39 Å. The real crystal's pattern can be another.", "It isn't an altermagnet, since a translation takes one spin's atoms to the other's, which makes the two spins' bands the same at every k-point. None of the orders that were searched is one."]}}